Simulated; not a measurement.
{"formula": "C8H10FNO4", "space_group": "C2", "property": "effective masses", "method": {"name": "r²SCAN+rVV10 without spin–orbit coupling or phonons, as the bare bands' conductivity masses, averaged over each edge's carriers at 300 K", "program": "The DFT code and BoltzTraP2 26.3.1"}, "notes": ["A carrier's mass is the harmonic mean over directions.", "The distance to the next band is the least at one k-point, among the states within 0.1 eV of the edge.", "Values are capped at 50 mₑ. A heavier mass is only rough, and the interpolation's noise can make it far too light.", "Coordinates of k are in the reciprocal axes of the conventional cell.", "The remaining notes are on the crystal's structure and ground state.", "In a crystal of molecules, the gap in r²SCAN+rVV10 was typically 35 to 45% narrower than by G₀W₀ in our tests."], "structure": {"cell": {"a": 19.746, "b": 5.695, "c": 7.283, "beta": 96.31}, "sites": [["C", "4c", 0.0085, 0, 0.2642], ["C", "4c", 0.0801, 0.9226, 0.2699], ["C", "4c", 0.089, 0.702, 0.1565], ["C", "4c", 0.0985, 0.6899, 0.362], ["C", "4c", 0.1574, 0.6722, 0.083], ["C", "4c", 0.1588, 0.4213, 0.0011], ["C", "4c", 0.1732, 0.6498, 0.4171], ["C", "4c", 0.2096, 0.7186, 0.2509], ["H", "4c", 0.0484, 0.2732, 0.7808], ["H", "4c", 0.0442, 0.6286, 0.0789], ["H", "4c", 0.0609, 0.6078, 0.4381], ["H", "4c", 0.118, 0.0605, 0.2714], ["H", "4c", 0.1237, 0.8362, 0.832], ["H", "4c", 0.1714, 1.0115, 0.9849], ["H", "4c", 0.1826, 0.4673, 0.4583], ["H", "4c", 0.2091, 0.8024, 0.8711], ["H", "4c", 0.221, 0.9062, 0.261], ["H", "4c", 0.2574, 0.6255, 0.2474], ["O", "4c", 0.0008, 0.2292, 0.2394], ["O", "4c", 0.0385, 0.863, 0.7243], ["O", "4c", 0.125, 0.3898, 0.8478], ["O", "4c", 0.1926, 0.2682, 0.0967], ["N", "4c", 0.1655, 0.8407, 0.9307], ["F", "4c", 0.1985, 0.7874, 0.5702]], "relaxed_in": "r²SCAN+rVV10", "starting_structure": "a measured one from the Crystallography Open Database"}, "values": {"electron_mass_mₑ": 4.0, "electron_masses_by_direction_mₑ": {"along a": 1.8, "along b": 5.2, "normal to the ab plane": "over 50"}, "electron_density_of_states_mass_mₑ": 5.5, "effective_density_of_conduction_states_at_300_K_per_cm3": 3.2e+20, "conduction_bottom_at": "zone-boundary point k = (1, 0, 0)", "distance_to_the_next_conduction_band_eV": 0.16, "hole_mass_mₑ": 3.3, "hole_masses_by_direction_mₑ": {"along b": 1.1, "along c": 48, "normal to the bc plane": "over 50"}, "hole_density_of_states_mass_mₑ": 7.2, "effective_density_of_valence_states_at_300_K_per_cm3": 4.9e+20, "valence_top_at": "zone-boundary point k = (0.5, 0.5, 0)", "distance_to_the_next_valence_band_eV": 0.02}, "ground_state": {"method": "r²SCAN+rVV10", "program": "dft", "energy_above_hull_meV_per_atom": 206, "magnetic_order": "none"}, "notes_on_the_results": {"notes": ["Electrons, whose edge lies at the zone-boundary point k = (1, 0, 0): 1.80 mₑ along a, 5.19 along b and 110 normal to the ab plane, with a harmonic mean of 3.97. Their density-of-states mass, with all bands and valleys, is 5.45 mₑ. At the edge's own wavevector, the next band lies 0.42 eV higher. Among the states within 0.1 eV of the edge, that vertical distance falls to about 0.16 eV.", "Holes, whose edge lies at the zone-boundary point k = (0.5, 0.5, 0): 1.13 mₑ along b, 48.1 along c and 1300 normal to the bc plane, with a harmonic mean of 3.32. Their density-of-states mass, with all bands and valleys, is 7.21 mₑ. At the edge's own wavevector, the next band lies 0.05 eV lower. Among the states within 0.1 eV of the edge, that vertical distance falls to about 0.02 eV."], "on_the_method": {"known_error": "We have no test on crystals of molecules or on bands as narrow as its electrons' and holes', whose masses depend strongly on the functional, and whose real carriers often hop as small polarons."}}, "run_times": {"this_property": ["r²SCAN+rVV10 single point with band energies, 6 runs (48 atoms, 24 k-points): from 9 s (bands at 1 k-point) to 53 s (bands at 320 k-points) on 16 vCPUs (AMD EPYC), summing to 3.7 min.", "BoltzTraP2, band interpolation and Boltzmann transport (48 atoms, 6 bands, 558 irreducible k-points): 7 s on 4 vCPUs (AMD EPYC).", "Together these used 60 vCPU-minutes."]}}